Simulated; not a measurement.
{"formula": "Sc4AuAlC2", "space_group": "P-6m2", "property": "Mössbauer parameters", "of": {"nucleus": "197Au"}, "method": {"name": "r²SCAN", "program": "dft", "known_error": "Those of linear gold(I) were 11 to 38% too small, and those of square-planar gold(III) up to 1.9 mm/s off, most of all where the measured one is near zero. These runs use the DFT code's usual PAW data, as the ground state did."}, "notes": ["The hyperfine field rests on the calculated magnetic order, leaves out its orbital and dipolar parts, which can be as large, and isn't given as a value. It has hardly been tested at this nucleus, and may be several times off.", "Spin–orbit coupling is left out, which can move the gradients at and beside Au. In our tests it moved some heavy elements' by next to nothing, and Bi's in Bi₂Se₃ by over half.", "The gradients are those of the magnetic state, whose order, uneven filling of the orbitals or slight distortion can give a site a gradient or an asymmetry that the structure's symmetry forbids.", "The line was fitted to shifts from −1.47 to +2.45 mm/s, so one outside that range may be further off."], "caution": "The crystal's structure or ground state is in some doubt; see the notes after the results.", "values": {"sites": {"Au": {"isomer_shift_mm_per_s": null, "quadrupole_splitting_mm_per_s": 1.14, "Vzz_1e21_V_per_m2": 10.8, "asymmetry": 0, "Vzz_axis": "along c", "contact_hyperfine_field_T": null}}}, "structure": {"cell": {"a": 3.348, "c": 14.157}, "sites": [["Sc", "2g", 0, 0, 0.3275], ["Sc", "2h", "1/3", "2/3", 0.1548], ["Au", "1a", 0, 0, 0], ["Al", "1d", "1/3", "2/3", 0.5], ["C", "2i", "2/3", "1/3", 0.2377]], "relaxed_in": "r²SCAN", "starting_structure": "a calculated one from the Open Quantum Materials Database"}, "ground_state": {"method": "r²SCAN", "program": "dft", "energy_above_hull_meV_per_atom": 101, "magnetic_order": "ferromagnetic"}, "notes_on_the_results": {"notes": ["The parameters are for atoms at rest. Velocities are for the γ ray of 77.3 keV. The splitting has the sign of eQVzz, for the ground level's tabulated quadrupole moment Q of +547 mb (Stone, IAEA, INDC(NDS)-0833, 2021).", "At Au the isomer shift comes out as +7.37 mm/s.", "At Au the calculation gives a contact hyperfine field of −20.0 T, counted as positive along the crystal's net spin moment.", "By Löwdin's projections in the DFT code, Au's d orbitals hold 9.70 electrons, and dxy + dx²−y² − (dxz + dyz)/2 − dz² is +0.05, with z along the axis of Vzz. These counts move charge from anions to cations, so they compare only between sites with like neighbours, and to about 0.03 electron. A positive imbalance makes Vzz more positive, but uneven p orbitals, which aren't counted, often outweigh it.", "The isomer shift is against a source in Pt, from the density at the nucleus by a straight line that is fitted to the measured shifts of 12 sites. It misses those by nearly a fifth of their range, so the shift isn't given as a value.", "The remaining notes are on the crystal's structure and ground state.", "DFT often gives a metal weak moments that the real one lacks, so this one's may not be real."]}, "run_times": {"this_property": ["r²SCAN single point with electric field gradients (8 atoms, 3,456 k-points, spin-polarised): 8.0 min on 4 vCPUs (Intel Xeon).", "r²SCAN single point with electric field gradients on a coarser k-mesh as a check (8 atoms, 1,805 k-points, spin-polarised): 3.5 min on 4 vCPUs (Intel Xeon).", "r²SCAN single point (8 atoms, 900 k-points, spin-polarised): 58 s on 4 vCPUs (AMD EPYC).", "Together these used 50 vCPU-minutes."]}}